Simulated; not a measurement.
{"formula": "LaCo3Ge2", "space_group": "P6_3/mmc", "property": "plasma frequency and Fermi velocity", "method": {"name": "r²SCAN", "program": "The DFT code and BoltzTraP2 26.3.1", "known_error": "In our tests on 28 metals, its plasma frequencies missed the measured ones by 13% in the median and were mostly too high, most of all in the magnets Fe and FeSn, at 1.7 and 2.6 times the measured."}, "notes": ["BoltzTraP2 interpolated the bands from 356 irreducible k-points. The sums over the Fermi surface are at 300 K, without spin–orbit coupling. The plasma frequency is Drude's, unscreened. All electrons are taken to have one mean free path λ, which isn't calculated. Correlations that make electrons heavier are left out.", "These are the figures of the magnetic order that is given, and can change much with that order.", "The remaining notes are on the crystal's structure and ground state.", "r²SCAN puts the magnetic metals Cr, Fe and Co too low in energy beside many of their compounds, so one that has been made can seem unstable, most of all where that element is among its competing phases.", "r²SCAN can give a metal moments that are too large, or that the real one lacks, and can choose the wrong order."], "caution": "The crystal's structure or ground state is in some doubt; see the notes after the results.", "structure": {"cell": {"a": 4.039, "c": 14.107}, "sites": [["La", "2b", 0, 0, 0.25], ["Co", "2a", 0, 0, 0], ["Co", "4f", "1/3", "2/3", 0.0603], ["Ge", "4f", "1/3", "2/3", 0.6074]], "relaxed_in": "r²SCAN", "starting_structure": "a calculated one from the Alexandria database"}, "values": {"plasma_frequency_eV": 2.88, "rms_fermi_velocity_1e5_m_per_s": 2.26, "resistivity_times_mean_free_path_1e-16_ohm_m2": 17.3, "lowest_plasma_frequency_eV": 1.95, "highest_plasma_frequency_eV": 3.25, "resistivity_times_mean_free_path_along_best_axis_1e-16_ohm_m2": 13.6, "resistivity_times_mean_free_path_along_worst_axis_1e-16_ohm_m2": 38.8}, "ground_state": {"method": "r²SCAN", "program": "dft", "energy_above_hull_meV_per_atom": 65, "magnetic_order": "antiferromagnetic", "kind_of_order_is_decided_in_this_method": false}, "notes_on_the_results": {"notes": ["The plasma frequency is 3.25 eV in the ab plane and 1.95 along c, with a root mean square of 2.88. On their own k-mesh, these sums have 1.03 states per eV and atom at the Fermi level.", "The resistivity times λ is 13.6 × 10⁻¹⁶ Ω m² in the ab plane and 38.8 along c, with a harmonic mean of 17.3.", "The remaining notes are on the crystal's structure and ground state.", "The magnetic order is undecided, since the lowest states are too close to rank with confidence."]}, "run_times": {"this_property": ["r²SCAN single point with band energies, 5 runs (12 atoms, 576 k-points, spin-polarised): from 28 s (bands at 69 k-points) to 80 s (bands at 320 k-points) on 16 vCPUs (Intel Xeon), summing to 4.3 min.", "BoltzTraP2, band interpolation and Boltzmann transport, 3 runs (12 atoms, 22 bands): from 5 s (69 irreducible k-points) to 6 s (356 irreducible k-points) on 4 vCPUs (AMD EPYC), summing to 16 s.", "Together these used 70 vCPU-minutes."]}}